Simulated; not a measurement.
{"formula": "Ni2Rh2Zn", "space_group": "C2/m", "property": "magnetic moments under pressure", "method": {"name": "r²SCAN, from cells of slightly less and more volume with the shape and atoms relaxed, at 0 K", "program": "dft", "known_error": "In our tests of r²SCAN on three strongly magnetic metals, the net moment's fall with pressure was within 12% of the measured one in two of them, but three times too small in YFe₂, and in 29 crystals whose d ln m/d ln V was 1 or more, another meta-GGA found no magnetic order in half, and typically differed by a factor of two in the rest."}, "notes": ["The remaining notes are on the crystal's structure and ground state.", "r²SCAN can give a metal moments that are too large, or that the real one lacks, and can choose the wrong order."], "values": {"log_moment_slope_with_log_volume": 1.97, "hydrostatic_bulk_modulus_GPa": 206}, "structure": {"cell": {"a": 8.098, "b": 3.687, "c": 5.784, "beta": 133.79}, "sites": [["Ni", "4i", 0.1976, 0, 0.5965], ["Rh", "4i", 0.405, 0, 0.2064], ["Zn", "2a", 0, 0, 0]], "relaxed_in": "r²SCAN", "starting_structure": "a calculated one from the Alexandria database"}, "ground_state": {"method": "r²SCAN", "program": "dft", "energy_above_hull_meV_per_atom": 66, "magnetic_order": "ferromagnetic"}, "notes_on_the_results": {"notes": ["With 2% less and more volume (steps of 0.02 in ln V), and the shape and atoms relaxed, in the same magnetic order, the pressure changes by +4.33 and −3.90 GPa, which is a bulk modulus of 206 GPa. Each 1% of volume changes a by 0.31%, b by 0.34% and c by 0.36%, and the angles too.", "The integral of the spin density's size, which is 0.59 μB per atom, changes by −3.93% when squeezed and by +3.97% when stretched, so d ln m/d ln V is 1.97. The net moment changes by −0.089 and +0.089 μB per formula unit."]}, "run_times": {"this_property": ["r²SCAN relaxation in a fixed cell, 9 runs (5 atoms, 1,296 k-points, spin-polarised): from 18 s (3 steps) to 42 s (4 steps) on 16 vCPUs (Intel Xeon), summing to 4.6 min."]}}